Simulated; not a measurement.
{"property": "core-level binding energies and their shifts (XPS)", "surface": "amorphous Al₂O₃ with 7.2 OH per nm²", "species": "SF4 (sulfur tetrafluoride), adsorbed whole. 1 of its F is bonded to 1 Al of the surface.", "structure_from": "r²SCAN+rVV10 in our DFT code relaxed it, after a search with a learned potential. It's the lowest structure found in which the adsorbate stays whole, but the search also met a lower product of a reaction. In that functional it lies at -0.94 eV from the clean slab and the free adsorbate.", "series": ["Core levels after adsorption of fluorinating gases on amorphous Al₂O₃ with 7.2 OH per nm², changing the gas", "Core levels after adsorption of the compounds MF4 on amorphous Al₂O₃ with 7.2 OH per nm², changing the central atom M", "Core levels after adsorption of SF4 on hydroxylated amorphous oxides, changing the oxide"], "slab": "The slab was cut from a glass that the learned potential PET-MAD-S 1.6 quenched from the melt, and that r²SCAN+rVV10 relaxed to zero stress. Its lower part is held, and carries three split water molecules. That potential placed the water, and annealed the slab, and r²SCAN+rVV10 then chose among several forms. Here its cell has 36 Al, 61 O, 14 H, S and 4 F in all, on 1.11 nm², which makes 0.90 of the added species per nm². This is one patch of 1.1 nm² of one glass, whose sites differ from each other and from other patches'. The clean face is metastable, as a rearranged form of a slab of 111 atoms lies about 1.0 eV lower in r²SCAN+rVV10.", "definition": "A binding energy is the energy that takes one electron out of that atom's core shell, with the other electrons relaxed and the nuclei held, as in the main line of an X-ray photoelectron spectrum (XPS). It counts from the clean face's vacuum level, with the substrate's own lines held where they are on the clean face, as spectra are aligned in practice. A measured spectrum counts from the sample's Fermi level, and so lies several eV lower, so it's the distances between the lines here, the substrate's included, that compare with one. A shift is this line less the other, so that a positive one is a higher binding energy. Its initial-state part is the change in the depth of the shell's Kohn–Sham level without a hole, and its final-state part is the rest, which is negative where the hole is better screened. Satellites, multiplets and vibrations are left out.", "method": "Plane-wave PAW DFT in VASP 6.6.1, in r²SCAN, HSE06 and PBEsol, all on that one structure, with a cutoff of 450 eV, real-space projectors, Gaussian smearing of 0.05 eV, the Γ point, and the Coulomb kernel cut off across the vacuum. The PAW files are Al_GW, O, H, S_GW and F. Each energy is the difference of two self-consistent total energies, with and without the hole (ΔSCF). The hole is spherical and has no spin, and the rest of the core is frozen. The runs have no spin. The electron leaves the slab. Our own classical correction turns the thin slab, with a hole in every cell, into a thick solid with one hole. It treats the hole as a charge in a layered dielectric (after Komsa and Pasquarello, Phys. Rev. Lett. 110, 095505, 2013), whose permittivity is the slab's own answer to a field in r²SCAN. With a hole the bands' fillings are held, with few or no empty bands, so VASP's warnings of too few bands and of their order are expected. The energy is minimised until a step gains under 3 meV, or for at most 16 steps (twice, if those still gain over 30), in PBEsol from the ground state's orbitals, and then in each other functional from the last one's. That aims at the state which grows out of the ground state, though where the hole pulls an empty level down, electrons can drift into it. Charges are Bader's, from critic2, and count the hole's own. They're only a rough guide to a shift, since a hole makes its atom's basin swell, and the border between two atoms of one element moves easily. So a species' gain of Bader electrons overstates what the hole draws from the slab, most of all where its atom is bonded to the surface. A bond here is a distance within about 0.4 Å of the sum of two covalent radii.", "scale": "The calculation gives only differences, so each functional is made to match one measured line of each element, which no shift depends on: F 1s at 694.31 eV in HF gas (as given by Beach, 1985); S 2p3/2 at 170.2 eV in H2S gas (as given by Jolly, 1980); Al 2p3/2 at 72.7 eV from the Fermi level in aluminium (as given by Preobrajenski et al., 2021), with HSE06 made to match r²SCAN on AlCl3 gas instead; O 1s at 539.9 eV in H2O gas (as given by Ozaki et al., 2016). ", "known_errors": "Our lab check was on OH, water and small molecules on oxides, half of them on TiO₂. r²SCAN missed 14 measured shifts between two lines of one element in one sample by 0.30 eV on average, or 11% of their mean size (HSE06 by 0.31 eV and PBEsol by 0.29 eV), and by 1.1 at most, and had the right sign in 14 of the 14 of 0.2 eV or more. It missed 4 distances between lines of unlike elements by 0.34 eV on average, or 0.16% (HSE06 by 0.26 eV and PBEsol by 0.53 eV), and by 0.5 at most. That met our own marks. It had no case like this one, with such a species on this sort of substrate, so these values' errors may be larger. The scale of Al is set in a metallic crystal, and carries over to other materials less well. On such scales r²SCAN's binding energies of gases were off from measurements by -0.1 to +0.1 eV for Sn, -1.2 to -0.3 eV for Ti, -1.1 to -0.3 eV for Cr, +0.3 to +0.4 eV for Fe and +0.2 to +0.9 eV for Co (at most 0.3%), and no other element was tested. A distance between such a line and another element's has that error too, and shifts between like compounds should be surer. On the molecules by which we chose the PAW files, r²SCAN's shifts differed on average from those of all-electron PySCF, whose whole core relaxes, by 0.03 eV for F (3%; 8 molecules; 0.01 eV in the final-state part alone), 0.29 eV for S (6%; 6 molecules; 0.05 eV in the final-state part alone), 0.15 eV for Al (6%; 6 molecules; 0.09 eV in the final-state part alone) and 0.03 eV for O (2%; 8 molecules; 0.05 eV in the final-state part alone). In tests on a few insulators and semiconductors, a line moved by 0.03 eV on average and 0.16 at most with the holes twice as far apart, at the same coverage (21 holes, in PBEsol); by 0.03 eV on average and 0.10 at most with a thicker slab (9 holes, in PBEsol); by 0.01 eV on average and 0.08 at most with a finer k-mesh (15 holes, in PBEsol); by 0.03 eV on average and 0.13 at most with a cutoff of 600 eV and exact projectors (9 holes, in r²SCAN). Between our thin slabs of one compound, the distance of the substrate's own lines from each other varies by up to about 0.4 eV (0.7 in SrTiO₃). No shift of a surface species from a free molecule was checked against measurements, and such a one also has the error of the face's vacuum level. The lines are for this coverage, and include the field of the species in the other cells. In three PBEsol tests outside metals, a quarter of the coverage moved a line by 0.14 to 0.37 eV, or 14 to 27% of the species' change to the vacuum level. A line also depends on its structure: bonds 0.02 Å shorter moved one molecule's Hf 4f by 0.22 eV.", "doubts_on_the_structure": ["It counts as whole, but has 1 S–F bond stretched by over 18%, and so has gone part of the way to a reaction."], "substrate": {"about": "Its own lines are of a hole on one atom near the clean slab's middle, which is only 5 Å under its outermost atoms, moved by their initial-state shifts to the mean of that element's atoms there.", "binding_energy_eV": {"Al 2p3/2": {"r²SCAN": 79.2, "HSE06": 79.16, "PBEsol": 78.93}, "O 1s": {"r²SCAN": 536.03, "HSE06": 535.99, "PBEsol": 536.04}}, "standard_deviation_of_those_atoms'_levels_in_r²SCAN_eV": {"Al": 0.38, "O": 0.44}, "electronic_permittivity_in_the_slab's_middle_in_r²SCAN": 2.8, "change_of_the_vacuum_level_from_the_clean_face's_in_r²SCAN_eV": -0.48}, "lines": [{"line": "F 1s", "atom": "F1", "which_is": "F in SF4, bonded to Al of the surface", "atoms_like_it_with_itself": 1, "bond_lengths_ang": {"surface Al": [1.83]}, "height_over_the_clean_face's_outermost_heavy_atom_ang": -0.2, "binding_energy_eV": {"r²SCAN": 690.64, "HSE06": 690.6, "PBEsol": 690.6}, "shifts": [{"from": "free SF4's F bonded to S (the one at 692.80 eV in r²SCAN, 1.66 Å from its heavy neighbour)", "eV": {"r²SCAN": -2.16, "HSE06": -2.15, "PBEsol": -2.22}, "initial-state_part_in_r²SCAN_eV": -0.87, "final-state_part_in_r²SCAN_eV": -1.29}], "in_r²SCAN": {"bader_charge_without_and_with_the_hole_e": [-0.76, -0.02], "species'_gain_of_bader_electrons_with_the_hole": 0.18, "correction_for_the_hole's_images_already_included_eV": 2.93}}, {"line": "S 2p3/2", "atom": "S2", "which_is": "S in SF4 (which has no bond to the surface), bonded to 3 F", "atoms_like_it_with_itself": 1, "bond_lengths_ang": {"F": [1.55, 1.55, 1.57]}, "height_over_the_clean_face's_outermost_heavy_atom_ang": 0.4, "rerun": "So r²SCAN and HSE06 were run again from r²SCAN's own ground state, which stops sooner, with less of that transfer, and those are the values here. Where a transfer is real, the first value may be the better one. PBEsol's correction for the images takes the new dipole too. At first r²SCAN gave 175.85 eV.", "doubt": "Its energy was slow to settle, probably as electrons drifted into a level that the hole pulls down. So every functional's value may include some or all of that transfer, and a measured line may be split, or lie higher. The hole draws much of an electron from the slab, although its species has no bond to the surface. That state may be weak in a spectrum, whose main line would then lie higher.", "binding_energy_eV": {"r²SCAN": 176.53, "HSE06": null, "PBEsol": 175.95}, "why_null": {"HSE06": "Its electrons went on drifting, and so no longer fit the correction for the hole's images, which is r²SCAN's."}, "shifts": [{"from": "free SF4's S bonded to 4 F", "eV": {"r²SCAN": -0.87, "PBEsol": -1.09}, "initial-state_part_in_r²SCAN_eV": 1.09, "final-state_part_in_r²SCAN_eV": -1.96}], "in_r²SCAN": {"bader_charge_without_and_with_the_hole_e": [2.67, 2.19], "species'_gain_of_bader_electrons_with_the_hole": 0.55, "correction_for_the_hole's_images_already_included_eV": 2.92}}, {"line": "F 1s", "atom": "F3", "which_is": "F in SF4 (which has no bond to the surface), bonded to S", "atoms_like_it_with_itself": 1, "bond_lengths_ang": {"S": [1.57]}, "height_over_the_clean_face's_outermost_heavy_atom_ang": 1.1, "doubt": "Its energy was slow to settle, probably as electrons drifted into a level that the hole pulls down. So every functional's value may include some or all of that transfer, and a measured line may be split, or lie higher. ", "binding_energy_eV": {"r²SCAN": 694.0, "HSE06": 694.15, "PBEsol": 693.79}, "shifts": [{"from": "free SF4's F bonded to S (the one at 692.80 eV in r²SCAN, 1.66 Å from its heavy neighbour)", "eV": {"r²SCAN": 1.2, "HSE06": 1.4, "PBEsol": 0.98}, "initial-state_part_in_r²SCAN_eV": 2.37, "final-state_part_in_r²SCAN_eV": -1.17}], "in_r²SCAN": {"bader_charge_without_and_with_the_hole_e": [-0.66, 0.04], "species'_gain_of_bader_electrons_with_the_hole": 0.24, "correction_for_the_hole's_images_already_included_eV": 3.06}}, {"line": "F 1s", "atom": "F4", "which_is": "F in SF4 (which has no bond to the surface), bonded to S", "atoms_like_it_with_itself": 2, "bond_lengths_ang": {"S": [1.55]}, "height_over_the_clean_face's_outermost_heavy_atom_ang": 1.2, "rerun": "So r²SCAN and HSE06 were run again from r²SCAN's own ground state, which stops sooner, with less of that transfer, and those are the values here. Where a transfer is real, the first value may be the better one. PBEsol's correction for the images takes the new dipole too. At first r²SCAN gave 694.37 eV.", "doubt": "Its energy was slow to settle, probably as electrons drifted into a level that the hole pulls down. So every functional's value may include some or all of that transfer, and a measured line may be split, or lie higher. ", "binding_energy_eV": {"r²SCAN": 694.63, "HSE06": 694.81, "PBEsol": 694.37}, "shifts": [{"from": "free SF4's F bonded to S (the mean of 2 such atoms, at 695.08 eV in r²SCAN)", "eV": {"r²SCAN": -0.45, "HSE06": -0.29, "PBEsol": -0.59}, "initial-state_part_in_r²SCAN_eV": 0.93, "final-state_part_in_r²SCAN_eV": -1.38}], "in_r²SCAN": {"bader_charge_without_and_with_the_hole_e": [-0.66, 0.04], "species'_gain_of_bader_electrons_with_the_hole": 0.3, "correction_for_the_hole's_images_already_included_eV": 3.06}}, {"line": "Al 2p3/2", "atom": "Al5", "which_is": "surface Al bonded to 5 O, and to F of the species", "atoms_like_it_with_itself": 1, "bond_lengths_ang": {"O": [1.83, 1.89, 1.89, 1.98, 2.23], "species F": [1.83]}, "height_over_the_clean_face's_outermost_heavy_atom_ang": -1.8, "binding_energy_eV": {"r²SCAN": 80.04, "HSE06": 80.02, "PBEsol": 79.73}, "shifts": [{"from": "the substrate's own line", "eV": {"r²SCAN": 0.84, "HSE06": 0.87, "PBEsol": 0.8}, "initial-state_part_in_r²SCAN_eV": 0.61, "final-state_part_in_r²SCAN_eV": 0.23}], "in_r²SCAN": {"bader_charge_without_and_with_the_hole_e": [2.53, 2.98], "correction_for_the_hole's_images_already_included_eV": 2.72}}], "agreement_of_the_functionals": {"shifts_whose_sign_they_agree_on": 5, "shifts_whose_sign_they_disagree_on": 0, "their_mean_span": "0.22 eV, or 20% of the shifts' mean size"}, "clean_face's_top_atoms'_binding_energies_in_r²SCAN_eV": ["Al bonded to 5 O, 1.4 Å deep: 79.40", "Al bonded to 5 O, 3.2 Å deep: 79.84", "Al bonded to 6 O, 2.8 Å deep: 79.67", "Al bonded to 4 O, 3.0 Å deep: 79.31"], "structure": {"about": "In Å, with z along the outward normal. The atoms with lines are numbered, and the rest of the species and the slab's nearest atoms follow.", "cell_ang": [[10.363, 0.0, 0.0], [-0.074, 10.699, 0.0], [0.0, 0.0, 23.0]], "atoms": ["F1 0.00 0.00 0.00", "S2 -0.64 1.92 0.58", "F3 -1.13 3.27 1.22", "F4 -1.72 1.09 1.32", "Al5 0.71 -0.28 -1.67", "F 0.47 1.72 1.65", "O 1.78 -1.76 -1.69", "O 2.11 0.90 -1.19", "O -0.82 -1.24 -2.21", "O -0.39 1.23 -2.30", "O 1.75 0.04 -3.61", "H 1.84 1.76 -0.83", "H -3.76 1.75 0.06", "O 1.35 3.50 -0.27", "Al -1.70 0.17 -2.82", "H 1.89 3.76 0.48", "Al 2.69 -1.56 -3.30", "O -3.49 2.51 -0.47", "Al 3.12 1.08 -2.71", "Al -0.82 -2.59 -3.35", "Al 0.21 2.54 -3.28", "H -3.09 4.30 -1.29", "O 0.85 -2.80 -3.91", "O 4.04 -0.45 -2.61", "Al 2.31 -3.42 -1.27", "O 1.95 2.75 -3.15"]}, "run_times": ["the ground state of a slab in VASP, in PBEsol and then r²SCAN and then HSE06, with its answer to a field (116 atoms): 660 s on 16 vCPUs (AMD EPYC).", "a core hole of a slab in VASP, in PBEsol and then r²SCAN and then HSE06, 5 runs (116 atoms): 569 to 729 s each on 16 vCPUs (AMD EPYC, Intel Xeon).", "a core hole of a slab in VASP, in r²SCAN and then HSE06, 2 runs (116 atoms): 829 to 1,302 s each on 16 vCPUs (AMD EPYC)."]}